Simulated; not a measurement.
{"formula": "CdBeBr4", "space_group": "P-42c", "property": "relaxed structure and formation energy", "method": {"name": "r²SCAN+rVV10", "program": "dft"}, "notes": ["A learned potential took the relaxation's first steps, and DFT finished it. No distortion of lower symmetry was looked for, except any that an order of spins or orbitals brings, so the crystal may be unstable against one.", "The hull is built from a list of measured and predicted phases of these elements, in the same method. Most of those were relaxed by a learned potential and then loosely by DFT, which in a few left the potential's cell as it was.", "The formation energy is relative to hcp Cd, hcp Be and solid Br₂.", "Our list of phases has no other structure of this formula, so none was compared.", "The gap of a halide in r²SCAN+rVV10 is typically 25 to 35% too narrow, by our tests."], "structure": {"cell": {"a": 5.807, "c": 10.43}, "sites": [["Cd", "2e", 0, 0, 0], ["Be", "2b", 0.5, 0, 0.25], ["Br", "8n", 0.2392, 0.2914, 0.636]], "relaxed_in": "r²SCAN+rVV10", "before_relaxation": {"source": "a calculated one, made by putting other elements into a structure from the Materials Project or the Crystallography Open Database and relaxing it with the learned potential PET-OMat", "space_group": "P-42c", "cell": {"a": 6.133, "c": 10.377}, "sites": [["Cd", "2e", 0, 0, 0], ["Be", "2b", 0.5, 0, 0.25], ["Br", "8n", 0.2216, 0.2965, 0.6335]]}}, "values": {"formation_energy_eV_per_atom": -1.053, "energy_above_hull_meV_per_atom": 40, "cohesive_energy_eV_per_atom": 2.91, "band_gap_eV": 3.59, "gap_is_direct": false, "least_direct_gap_eV": 3.66, "density_g_per_cm3": 4.16, "volume_Å3_per_atom": 29.31, "magnetic_order": "none", "dimensions_of_bonding": 3, "is_polar": false, "nearest_neighbours_Å": {"Be–Br": 2.19, "Cd–Br": 2.61}, "neighbours": {"Cd": "4 Br at 2.61 Å [CdBr₄ tetrahedron, angles 107 to 114°]", "Be": "4 Br at 2.19 Å [BeBr₄ tetrahedron, angles 101 to 114°]", "Br": "1 Be at 2.19 Å and 1 Cd at 2.61 Å"}, "shortest_distances_of_other_pairs_Å": {"Cd–Be": 3.9}, "lowest_mixture_of_other_formulas": [{"formula": "BeBr2", "space_group": "Ibam", "share_of_atoms": 0.5, "formation_energy_eV_per_atom": -1.137, "structure_is_from": "the Materials Project"}, {"formula": "CdBr2", "space_group": "P6_3mc", "share_of_atoms": 0.5, "formation_energy_eV_per_atom": -1.048, "structure_is_from": "the Materials Project"}], "energy_above_that_mixture_meV_per_atom": 40}, "notes_on_the_results": {"notes": ["Through its 4 Br, Cd shares corners with 4 Be. Through its 4 Br, Be shares corners with 4 Cd.", "No moments survive from a start with parallel spins.", "The band gap is indirect, from M to Γ. The least direct gap lies at Γ."], "on_the_method": {"known_error": "On compounds with a large volume per atom in our tests, it missed measured formation enthalpies by 0.06 eV per atom and volumes by 1.7% on average. Its competing phases and elements may have used any of our builds. Put on one zero, their energies agreed within 0.13 meV per atom in nine of ten, but about one magnetic run in fifty ended in another state."}}, "run_times": {"relaxation_and_ground_state": ["r²SCAN+rVV10 single point, 2 runs (12 atoms): 15 s (36 k-points, spin-polarised) and 32 s (128 k-points) on 4 vCPUs (Intel Xeon).", "r²SCAN+rVV10 relaxation (12 atoms, 36 k-points, 5 steps): 32 s on 4 vCPUs (Intel Xeon).", "r²SCAN+rVV10 single point with band energies (12 atoms, 36 k-points, bands at 42 k-points): 10 s on 16 vCPUs (Intel Xeon).", "r²SCAN+rVV10 single point with band energies (12 atoms, 36 k-points, bands at 13 k-points): 17 s on 4 vCPUs (Intel Xeon).", "Together these used 9.1 vCPU-minutes."]}}